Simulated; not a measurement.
{"formula": "Ni2VBO6", "space_group": "Pnma", "property": "refractive index and optical absorption", "method": {"name": "r²SCAN+U by independent particles, moved to HSE06's gap, without excitons, local fields, phonons or spin–orbit coupling", "program": "dft", "known_error": "We have no test on magnets, and in our tests on 54 other crystals with direct gaps over 1.2 eV, it missed the refractive index measured below the gap by 3% on average."}, "notes": ["In a magnet one shift for all transitions is crude, and those within an ion's own shell, which colour many such crystals, are missing.", "The onsets share the error of HSE06's gap. In our tests on 44 magnetic insulators of 3d metals, HSE06 missed the measured gap, mostly an edge of absorption, by 0.7 eV on average, and was usually too wide.", "Coordinates of k are in the reciprocal axes of the conventional cell.", "The remaining notes are on the crystal's structure and ground state.", "In our tests on oxides of divalent Mn or Ni, the gap in r²SCAN with a U was mostly too narrow, by up to 1.8 eV.", "r²SCAN+U can choose the wrong magnetic order, or give one to a crystal that really has none."], "structure": {"cell": {"a": 9.746, "b": 8.52, "c": 4.401}, "sites": [["Ni", "8d", 0.1347, 0.0708, 0.0165], ["V", "4c", 0.4185, 0.25, 0.0309], ["B", "4c", 0.2283, 0.25, 0.588], ["O", "4c", 0.0786, 0.25, 0.7133], ["O", "4c", 0.228, 0.25, 0.2634], ["O", "8d", 0.0401, 0.5921, 0.7442], ["O", "8d", 0.2039, 0.6159, 0.2417]], "relaxed_in": "r²SCAN+U (U = 2.4 eV on Ni and 1 eV on V)", "starting_structure": "a guess, made by putting other elements into another crystal's structure, and relaxing or resizing it with learned potentials"}, "values": {"refractive_index_at_long_wavelengths": 2.33, "electronic_permittivity": 5.41, "refractive_index_at_589_nm": 2.48, "refractive_index_at_589_nm_by_polarisation": {"along a": 2.33, "along b": 2.6, "along c": 2.51}, "birefringence_at_long_wavelengths": 0.219, "birefringence_at_589_nm": 0.273, "abbe_number": 9.2, "onset_of_direct_absorption_at_1_per_μm_eV": 3.01, "onset_above_band_gap_eV": 0.03, "onset_of_direct_absorption_at_10_per_μm_eV": 3.14, "direct_absorption_at_589_nm_per_μm": 0, "efficiency_of_an_ideal_solar_cell_0.5_μm_thick_by_direct_absorption_percent": 4.4}, "ground_state": {"method": "r²SCAN+U", "program": "dft", "energy_above_hull_meV_per_atom": 6, "magnetic_order": "antiferromagnetic"}, "notes_on_the_results": {"notes": ["Every transition is moved up by 1.02 eV, which makes the least direct gap 3.00 eV, as in HSE06. That is also its band gap, to within 0.02 eV.", "The transition across r²SCAN+U's least direct gap, at a point near k = (0.19, 0.4, 0), is weak: its Kane energy 2|p|²/m is 0.07 eV, as a mean over polarisations (0.00 along a, 0.11 along b and 0.10 along c). No transition at that point up to 3.0 eV higher has a mean Kane energy of 1 eV.", "The polarisations' onsets lie close together: their spread, from where one reaches 1 per μm to where all do, is 0.01 eV.", "Up to 10 eV, the mean ε₂, smoothed by 0.1 eV, has peaks of 5.3 at 3.6 eV, 5.3 at 4.2 eV and 5.1 at 6.7 eV.", "Sunlight (AM1.5G) offers 2.0 mA/cm² above the band gap of 2.98 eV, of which a film 500 nm thick on a mirror, with no reflection at its front, absorbs 1.8. With only the radiative loss of a perfect absorber with that gap, a film's efficiency would be 4.4%."]}, "run_times": {"this_property": ["HSE06 single point with band energies (40 atoms, 45 k-points, bands at 12 k-points, spin-polarised): 86 s on 32 vCPUs (AMD EPYC).", "r²SCAN+U single point with independent-particle optics (40 atoms, 108 k-points, 329 bands, k·p interpolation between the k-points, spin-polarised): 3.0 min on 16 vCPUs (AMD EPYC).", "r²SCAN+U single point with independent-particle optics (40 atoms, 108 k-points, 1 k-point for the optics, 112 empty bands, spin-polarised): 2.2 min on 16 vCPUs (AMD EPYC).", "Together these used 2.2 vCPU-hours."]}}